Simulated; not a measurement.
{"formula": "Mg2AlSbO6", "space_group": "R3", "property": "Seebeck coefficient against doping and temperature", "of": {"carriers": "electrons"}, "method": {"name": "Boltzmann equation at a constant relaxation time, on r²SCAN's bands with spin–orbit coupling", "program": "The DFT code and BoltzTraP2 26.3.1", "known_error": "In our only tests with gaps over 1 eV in r²SCAN, on three oxides and TiCoSb, whose gaps reach 2.2 eV, it fell short of all 14 measured coefficients, typically by a third."}, "notes": ["BoltzTraP2 interpolated the bands from 205 k-points that symmetry leaves distinct, and misses further points near the edges by about 2 meV.", "Each mass is that of one parabolic band with as many electrons and the same conductivity or Seebeck coefficient.", "The values without an axis are for grains of all orientations side by side.", "While one sign of carrier conducts, the coefficient depends on how the relaxation time changes with energy, and not on its length. The second set of values has scattering in proportion to the density of states, which in doped crystals missed measurements by more, nearly always falling short, and sometimes had the wrong sign.", "The highest power factor is sought among the dopings of 10¹⁷ to 10²¹ per cm³ that give the coefficient the carriers' own sign, and leave the Fermi level within 0.5 eV of the gap.", "Doping only moves the Fermi level in the static crystal's bands, which is crude at 10²¹ per cm³. Phonon drag and polarons are left out, and whether the crystal can be so doped or so heated isn't calculated.", "The remaining notes are on the crystal's structure and ground state.", "The gap in r²SCAN is typically 20 to 30% too narrow, by our tests."], "caution": "Some of these results are doubtful; see the notes after them.", "structure": {"cell": {"a": 5.072, "c": 13.479}, "sites": [["Mg", "3a", 0, 0, 0], ["Mg", "3a", 0, 0, 0.4996], ["Al", "3a", 0, 0, 0.2111], ["Sb", "3a", 0, 0, 0.7088], ["O", "9b", 0.0453, 0.6994, 0.2784], ["O", "9b", 0.0508, 0.3579, 0.7806]], "relaxed_in": "r²SCAN", "starting_structure": "a calculated one from the Alexandria database"}, "values": {"net_doping_per_cm3": [1e+18, 1e+19, 1e+20, 1e+21], "seebeck_coefficient_microvolt_per_K": {"300 K": [-383, -194, -60, null], "600 K": [-474, -279, -111, null], "900 K": [-528, -332, -152, null]}, "seebeck_coefficient_with_scattering_by_density_of_states_microvolt_per_K": {"300 K": [-332, -150, -34, null], "600 K": [-422, -229, -71, null], "900 K": [-473, -278, -103, null]}, "seebeck_coefficient_by_axis_microvolt_per_K": {"a": {"300 K": [-382, -194, -59, null], "600 K": [-473, -279, -111, null], "900 K": [-528, -331, -151, null]}, "c": {"300 K": [-383, -194, -60, null], "600 K": [-474, -280, -112, null], "900 K": [-530, -333, -154, null]}}, "conductivity_over_relaxation_time_1e18_per_ohm_m_s": {"300 K": [0.065, 0.64, 5.9, null], "600 K": [0.062, 0.61, 5.7, null], "900 K": [0.059, 0.58, 5.5, null]}, "conductivity_over_relaxation_time_by_axis_1e18_per_ohm_m_s": {"a": {"300 K": [0.062, 0.62, 5.7, null], "600 K": [0.059, 0.59, 5.5, null], "900 K": [0.056, 0.56, 5.3, null]}, "c": {"300 K": [0.069, 0.68, 6.3, null], "600 K": [0.066, 0.66, 6.2, null], "900 K": [0.063, 0.63, 6.0, null]}}, "fermi_level_above_the_conduction_band_bottom_eV": {"300 K": [-0.05, 0.02, 0.17, null], "600 K": [-0.15, -0.03, 0.16, null], "900 K": [-0.28, -0.1, 0.13, null]}, "conductivity_mass_in_electron_masses": {"300 K": [0.44, 0.44, 0.48, null], "600 K": [0.46, 0.46, 0.49, null], "900 K": [0.48, 0.48, 0.51, null]}, "seebeck_mass_in_electron_masses": {"300 K": [0.42, 0.42, 0.44, null], "600 K": [0.43, 0.43, 0.44, null], "900 K": [0.44, 0.44, 0.45, null]}, "highest_power_factor_over_relaxation_time_1e10_W_per_m_K2_s": {"300 K": 2.6, "600 K": 7.2, "900 K": 13}, "doping_at_that_power_factor_per_cm3": {"300 K": 3e+19, "600 K": 7e+19, "900 K": 1e+20}, "seebeck_coefficient_at_that_power_factor_microvolt_per_K": {"300 K": -129, "600 K": -135, "900 K": -139}, "gap_of_these_bands_eV": 4.15}, "ground_state": {"method": "r²SCAN", "program": "dft", "energy_above_hull_meV_per_atom": 33, "magnetic_order": "none"}, "notes_on_the_results": {"notes": ["The bands have a gap of 4.15 eV, against a gap of 4.15 eV without spin–orbit coupling.", "Within 0.3 eV of their bottom, the conduction bands have minima at Γ (one valley).", "A null Seebeck coefficient at one doping is where the Fermi level would lie over 0.5 eV beyond the gap, which wasn't calculated."]}, "run_times": {"this_property": ["r²SCAN+SOC single point with band energies, 3 runs (10 atoms, 98 k-points): from 8 s (bands at 27 k-points) to 14 s (bands at 136 k-points) on 16 vCPUs (AMD EPYC), summing to 35 s.", "BoltzTraP2, band interpolation and Boltzmann transport (10 atoms, 16 bands, 205 irreducible k-points): 14 s on 4 vCPUs (Intel Xeon).", "BoltzTraP2, band interpolation and search for valleys (10 atoms, 16 bands, 205 irreducible k-points): 5 s on 4 vCPUs (Intel Xeon).", "Together these used 11 vCPU-minutes."]}}